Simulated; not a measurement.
{"formula": "Hf4TiPd", "space_group": "P4/mmm", "property": "magnetic ground state among collinear orders", "method": {"name": "r²SCAN", "program": "dft", "known_error": "On metals with no moment on V to Ni or in an f shell in our tests, it told rightly whether a magnet has a net moment or is an antiferromagnet in 4 of 7, gave moments to 7 of 18 that have no magnetic order, and made weak magnets' moments several times too large. Its competing phases and elements may have used any of our builds. Put on one zero, their energies agreed within 0.13 meV per atom in nine of ten, but about one magnetic run in fifty ended in another state."}, "notes": ["The moments are spins alone, and a site's is that within a sphere whose radius is about 0.4 of its atom's shortest bond.", "A label such as Hf1 counts that element's sites, in the structure's order.", "The values with spin–orbit coupling rest on a further run, with no atom moved and the spins started along c. All the others leave it out.", "r²SCAN can give a metal moments that are too large, or that the real one lacks, and can choose the wrong order."], "caution": "Some of these results are doubtful; see the notes after them.", "structure": {"cell": {"a": 3.236, "c": 11.538}, "sites": [["Hf", "2g", 0, 0, 0.35], ["Hf", "2h", 0.5, 0.5, 0.1726], ["Ti", "1a", 0, 0, 0], ["Pd", "1d", 0.5, 0.5, 0.5]], "relaxed_in": "r²SCAN", "starting_structure": "a calculated one from the Alexandria database"}, "values": {"magnetic_order": "antiferromagnetic", "kind_of_order_is_decided_in_this_method": true, "net_moment_μB_per_formula_unit": 0.0, "site_moments_μB": {"Hf1": [0.05, -0.05], "Ti": [1.21, -1.21]}, "with_spin_orbit": {"sizes_of_spin_moments_μB": {"Ti": 1.2}}, "without_it_on_the_same_k_points": {"sizes_of_spin_moments_μB": {"Ti": 1.21}}, "list_of_orders": [{"order": "the ground state's order (spins opposed in all of the Ti–Ti pairs at 3.24 Å and none at 11.54 Å)", "energy_meV_per_magnetic_atom": -112}, {"order": "spins opposed in all of the Ti–Ti pairs at 3.24 Å and all at 11.54 Å", "energy_meV_per_magnetic_atom": -111}, {"order": "spins opposed in half of the Ti–Ti pairs at 3.24 Å and all at 11.54 Å (0.9 μB on Ti)", "energy_meV_per_magnetic_atom": -35}, {"order": "parallel spins (0.4 μB on Ti)", "energy_meV_per_magnetic_atom": 0}]}, "ground_state": {"method": "r²SCAN", "program": "dft", "energy_above_hull_meV_per_atom": 63}, "notes_on_the_results": {"notes": ["By their coarse meshes of k-points, the list's energies can be several meV off.", "Spins are opposed in all of the Ti–Ti pairs at 3.24 Å and in none at 4.58 Å. The spins form alternating (110) layers, 2.3 Å apart.", "This is the lowest state found from 26 collinear starts. The list's distances and energies, per Ti, are from rougher runs with fewer k-points, on one structure close to the final one. With the two compared states relaxed and with the full k-points, this state lies 76 meV per Ti below the state without moments. The list leaves out further states, from +2.4 up."]}}